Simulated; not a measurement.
{"formula": "CrTiNbO6", "space_group": "P4_2nm", "property": "a calculation that gave no result", "of": {"calculation": "magnetocrystalline anisotropy", "settings": {"functional": "r2SCAN", "self-consistent": false}}, "method": {"name": "magnetocrystalline anisotropy, for the crystal as relaxed in r²SCAN+U (U = 1 eV on Cr and 1.4 eV on Ti)", "program": "dft"}, "notes": ["The remaining notes are on the crystal's structure and ground state.", "In our tests on oxides, the gap in r²SCAN with a U missed measured ones by 0.5 eV on average, and was about as often too wide as too narrow.", "r²SCAN+U can choose the wrong magnetic order, or give one to a crystal that really has none."], "structure": {"cell": {"a": 4.634, "c": 8.995}, "sites": [["Cr", "2a", 0, 0, 0], ["Ti", "2a", 0, 0, 0.3311], ["Nb", "2a", 0, 0, 0.667], ["O", "4c", 0.1943, 0.1943, 0.1685], ["O", "4c", 0.1951, 0.1951, 0.499], ["O", "4c", 0.1984, 0.1984, 0.8318]], "relaxed_in": "r²SCAN+U (U = 1 eV on Cr and 1.4 eV on Ti)", "starting_structure": "a calculated one from the Materials Project"}, "ground_state": {"method": "r²SCAN+U", "program": "dft", "energy_above_hull_meV_per_atom": 7, "magnetic_order": "antiferromagnetic"}, "notes_on_the_results": {"notes": ["The anisotropy is not settled, since the spins' response to spin–orbit coupling comes out unstable. An unstable response may be the method's fault, or the calculated collinear order may be no minimum."]}, "run_times": {"this_calculation": ["r²SCAN single point with force-theorem magnetic anisotropy, stopped by an error, 3 runs (36 atoms, 45 k-points, spin-polarised): 1.9 to 2.6 min each on 16 vCPUs (AMD EPYC), summing to 6.7 min."]}}